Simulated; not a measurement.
{"formula": "ThNF", "space_group": "R-3m", "property": "point defect", "of": {"defect": "interstitial H"}, "method": {"name": "DD-RSH-CAM supercell at one k-point, with the atoms held where r²SCAN left them after a search in PBEsol, and corrected for its size", "program": "VASP 6.6.1, with our DFT code for the band gap and the permittivities, and pydefect 0.10.1 for the correction", "known_error": "Hydrogen's levels were 0.13 eV from measured ones on average in eight semiconductors, though in wide gaps it came out deep where a shallow state is also seen."}, "notes": ["Charges from +1 to −1 were calculated, in a supercell of 66 atoms whose images lie 10.6 Å apart. There, at one mean-value k-point, away from Γ, VASP relaxed 13 defect structures with PBEsol, and then, with r²SCAN, the best at each charge that the defect held. A relaxation stops, often at its first step in the second functional, once it is predicted to gain under 4 meV more in the first or 8 meV in the second, and that gain is counted. One that runs out of steps may have up to 50 meV left. The size correction (after Kumagai and Oba) uses a static permittivity of 16 to 20 by axis.", "Only its likeliest places were calculated, so a lower one may have been missed. Only the nearest neighbours are listed, so longer bonds may be left out.", "The remaining notes are on the crystal's structure and ground state.", "The gap in r²SCAN is typically 20 to 30% too narrow, by our tests."], "caution": "Some of these results are doubtful; see the notes after them.", "structure": {"cell": {"a": 4.008, "c": 20.323}, "sites": [["Th", "6c", 0, 0, 0.2387], ["N", "6c", 0, 0, 0.1223], ["F", "6c", 0, 0, 0.3681]], "relaxed_in": "r²SCAN", "starting_structure": "a calculated one from the Materials Project"}, "values": {"host_band_gap_eV": 3.93, "stable_charges": null, "transition_levels": [{"charges": "+1/-1", "above_valence_band_eV": null, "below_conduction_band_eV": null}]}, "ground_state": {"method": "r²SCAN", "program": "our DFT code", "energy_above_hull_meV_per_atom": 0, "magnetic_order": "none"}, "notes_on_the_results": {"notes": ["VASP then ran DD-RSH-CAM on two of the defect's structures and on the perfect cell, with the atoms held. Those are the states that were stable in r²SCAN or might become so, and the hybrid hasn't tested any other charge. The valence-band top is the perfect cell's highest level, moved by r²SCAN's step from its k-point to the true top, and the gap of 3.9 eV is DD-RSH-CAM's by our DFT code. These values leave out spin–orbit coupling, which narrows the ground state's gap by 0.02 eV. DD-RSH-CAM's share of exact exchange falls from 100% at short range to 20% at long range, which is the inverse of the crystal's electronic permittivity, and is half way between at 0.3 Å. Where a band edge is made of f levels, DD-RSH-CAM's gap can be far too wide. In our tests of CeO₂ and ThO₂, whose f shells are empty, it is 5.0 and 7.3 eV, where HSE06 gives 3.6 and 6.1.", "As the Fermi level rises through the gap, the defect's charge seems to go from +1 to −1. (+1/−1) isn't settled: at a charge of 0, the search for a trapped electron found only one that has at most a quarter of its orbital on any one atom, and whose depth this method can't give. Whatever that state's energy, the charges +1 and −1 cross 2.19 eV above the valence-band top and 1.75 eV below the conduction-band bottom, so the donor level is at least that deep. The charge of −1 may not be stable at all, since the state at a charge of 0 may lie lower.", "Counting from the valence-band top, the study from r²SCAN's energies, in HSE06's gap of 3.3 eV, has (+1/−1) unsettled at 1.67 eV.", "At a charge of +1, it has 1 N at 1.03 Å. At a charge of −1, it has 6 N at 2.56 Å, 6 Th at 2.68 Å and 2 F at 2.71 Å.", "Much of the conduction-band bottom lies on Th, whose 5f levels r²SCAN misplaces, so the defect's levels are less sure than usual."]}, "run_times": {"this_property": ["Our DFT code, r²SCAN DFPT permittivity and Born charges with their ground state (6 atoms, 196 k-points, further k-points of its own for the field's response): 18 s on 4 vCPUs (AMD EPYC).", "Our DFT code, RPA@r²SCAN dielectric matrix at one q-point with its ground state (6 atoms, 4 k-points, 846 empty bands, 150 eV screening cutoff): 4 s on 4 vCPUs (AMD EPYC).", "Our DFT code, DD-RSH-CAM single point (6 atoms, 108 k-points): 15 s on 16 vCPUs (Intel Xeon).", "Our DFT code, DD-RSH-CAM's screened stand-in single point with band energies (6 atoms, 108 k-points, bands at 1 k-point): 18 s on 16 vCPUs (Intel Xeon).", "Our DFT code, r²SCAN single point (6 atoms, 108 k-points): 3 s on 4 vCPUs (AMD EPYC).", "Our DFT code, HSE06 single point with band energies (6 atoms, 108 k-points, bands at 1 k-point): 15 s on 16 vCPUs (Intel Xeon).", "Our DFT code, r²SCAN single point with band energies (6 atoms, 196 k-points, bands at 4 k-points): 8 s on 4 vCPUs (Intel Xeon).", "Our DFT code, r²SCAN DFPT Γ-point phonons, permittivity and Born charges with their ground state (6 atoms, 196 k-points, further k-points of its own for the field's response): 20 s on 16 vCPUs (Intel Xeon).", "pydefect, finite-size charge corrections, 18 runs: 2 to 3 s each on 4 vCPUs, summing to 39 s.", "Its runs, timed or not, include those on the perfect crystal, and the semilocal search for the defect's structures."]}}